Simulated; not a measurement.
{"formula": "C12H16Br2MnN8", "space_group": "C2/c", "property": "band gap", "method": {"name": "HSE06, without phonons or spin–orbit coupling", "program": "dft"}, "notes": ["The least direct gap is taken within one spin.", "Excitations within a partly filled d shell can absorb light far below this gap.", "Coordinates of k are in the reciprocal axes of the conventional cell.", "The remaining notes are on the crystal's structure and ground state.", "r²SCAN+rVV10 can choose the wrong magnetic order, or give one to a crystal that really has none."], "caution": "The crystal's structure or ground state is in some doubt; see the notes after the results.", "values": {"band_gap_eV": 4.5, "gap_type": "between opposite spins", "valence_top_at": "zone-boundary point k = (1, 0, −1)", "conduction_bottom_at": "zone-boundary point k = (1, 0, −1)", "least_direct_gap_eV": 5.03, "least_direct_gap_at": "Γ"}, "structure": {"cell": {"a": 14.191, "b": 9.292, "c": 14.403, "beta": 119.65}, "sites": [["Mn", "4a", 0, 0, 0], ["C", "8f", 0.0463, 0.323, 0.4392], ["C", "8f", 0.0981, 0.3911, 0.3901], ["C", "8f", 0.1463, 0.2808, 0.364], ["C", "8f", 0.178, 0.445, 0.7082], ["C", "8f", 0.2289, 0.46, 0.1733], ["C", "8f", 0.2462, 0.081, 0.1845], ["N", "8f", 0.0613, 0.1807, 0.4433], ["N", "8f", 0.1222, 0.1581, 0.397], ["N", "8f", 0.1549, 0.0074, 0.1552], ["N", "8f", 0.1718, 0.0654, 0.7428], ["H", "8f", -0.0017, 0.3676, 0.4713], ["H", "8f", 0.0989, 0.5045, 0.3746], ["H", "8f", 0.0976, 0.4005, 0.6632], ["H", "8f", 0.1108, 0.1272, 0.7392], ["H", "8f", 0.1425, 0.0551, 0.3914], ["H", "8f", 0.1948, 0.2801, 0.3254], ["H", "8f", 0.2029, 0.4087, 0.097], ["H", "8f", 0.2471, 0.3527, 0.8735], ["Br", "8f", 0.081, 0.1902, 0.9128]], "relaxed_in": "r²SCAN+rVV10", "starting_structure": "a measured one from the Crystallography Open Database"}, "ground_state": {"method": "r²SCAN+rVV10", "program": "dft", "energy_above_hull_meV_per_atom": 218, "band_gap_eV": 2.65, "magnetic_order": "ferromagnetic", "kind_of_order_is_decided_in_this_method": false}, "notes_on_the_results": {"notes": ["The valence top is in the majority spin, and the conduction bottom in the other.", "The remaining notes are on the crystal's structure and ground state.", "Its volume ends 6% smaller than in the measured structure from which it began. The calculation leaves out thermal and zero-point expansion.", "The magnetic order is undecided, since the lowest states are too close to rank with confidence. The spins lie 7.2 Å or more apart and hardly couple, so they would be paramagnetic at all but the lowest temperatures.", "The gap depends on the order: in r²SCAN+rVV10 and on the same k-points, another state, with opposed spins and no net moment, has a gap that is 0.08 eV wider."], "on_the_method": {"known_error": "We have no test on such salts of divalent manganese, and in our tests on ten ionic halides without moments, to which it gave 4 to 6 eV, HSE06 was 1.1 to 2.6 eV narrower than the measured band gap."}}, "run_times": {"this_property": ["HSE06 single point with band energies (78 atoms, 15 k-points, bands at 6 k-points, spin-polarised): 2.0 min on 32 vCPUs (Intel Xeon)."]}}